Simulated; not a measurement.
{"formula": "Ag2ZnFeO4", "space_group": "P2/m", "property": "band gap", "method": {"name": "HSE06, without phonons or spin–orbit coupling", "program": "dft", "known_error": "In our tests HSE06 and r²SCAN disagreed on which magnets are half-metals, as on Co₂MnSi and Co₂FeSi, and we have no test of one spin's gap against measurement."}, "notes": ["HSE06 exaggerates a metal's splitting of the spins, and can make a half-metal of one that really has no such gap, or no moments.", "The calculation keeps the crystal's symmetry, so it could miss a gap that needs orbitals or charges to order, or atoms to pair.", "The remaining notes are on the crystal's structure and ground state.", "r²SCAN+U can choose the wrong magnetic order, or give one to a crystal that really has none."], "caution": "The crystal's structure or ground state is in some doubt; see the notes after the results.", "values": {"band_gap_eV": 0.0, "gap_of_one_spin_eV": 2.07, "sizes_of_the_largest_moments_within_atomic_spheres_μB": {"Fe": 3.67}}, "structure": {"cell": {"a": 5.25, "b": 3.038, "c": 6.436, "beta": 106.89}, "sites": [["Ag", "1a", 0, 0, 0], ["Ag", "1e", 0.5, 0.5, 0], ["Zn", "1f", 0, 0.5, 0.5], ["Fe", "1g", 0.5, 0, 0.5], ["O", "2m", 0.1283, 0, 0.334], ["O", "2n", 0.4047, 0.5, 0.6698]], "relaxed_in": "r²SCAN+U (U = 2.5 eV on Fe)", "starting_structure": "a calculated one, made by putting other elements into a structure from the Materials Project or the Crystallography Open Database and relaxing it with the learned potential PET-OMat"}, "ground_state": {"method": "r²SCAN+U", "program": "dft", "energy_above_hull_meV_per_atom": 48, "band_gap_eV": 0.0, "magnetic_order": "ferromagnetic", "kind_of_order_is_decided_in_this_method": false}, "notes_on_the_results": {"notes": ["It is a half-metal in HSE06: the minority spin has a gap of 2.07 eV, with the Fermi level about 0.1 eV above the gap's lower edge.", "In r²SCAN+U it isn't a half-metal.", "The remaining notes are on the crystal's structure and ground state.", "The magnetic order is undecided, since the lowest states are too close to rank with confidence.", "The crystal comes out as a metal with its U, which suits insulators: a U favours moments, and an order of charges or orbitals that would open a gap can be missed."]}, "run_times": {"this_property": ["HSE06 single point with band energies, 2 runs (8 atoms, 144 k-points, bands at 11 k-points, spin-polarised): 34 to 54 s each on 16 vCPUs (Intel Xeon).", "PBEsol+U single point, 2 runs (8 atoms, 30 k-points, spin-polarised): 3 to 5 s each on 4 vCPUs (Intel Xeon).", "PBEsol+U search for the lowest filling of the orbitals (8 atoms, 30 k-points, spin-polarised, light settings): 8 s on 4 vCPUs (Intel Xeon Platinum 8259CL).", "Together these used 25 vCPU-minutes."]}}